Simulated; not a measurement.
{"subject": "A step of wet etching: the B–O bond of [B(OH)F₂–OSiH₃]⁻, attacked in water by water, helped by H₃PO₄, with 3 further water molecules", "context": "The cluster is a free molecule that stands for one site of borosilicate glass, with no lattice to hold it. The etchant is met in hot phosphoric acid. Clusters and etchants are crossed systematically, so this needn't be a workable etch, and one step's rate isn't a film's etch rate.", "cluster_smiles": "O[B-:1](F)(F)[O:2][SiH3]", "etchant_smiles": "[OH2:3].OP(O)(O)=O", "numbered_atoms": "1 is the centre, 2 leaves it, and 3 or an atom like it attacks. Protons on N, O, S and halogens are free to move, so the names are of the starting forms.", "total_charge": -1, "method": {"search": "A learned potential (OrbMol-v2), with a correction for the solvent that we fitted to DFT, searched at random for the complexes, intermediates and saddles, with protons passing directly or by way of the other molecules. It kept only paths on which the named etchant breaks the named bond, though a water may bind the centre too, and which leave the cluster's other bonds whole. So an attack by another of the molecules, on another bond or on a capping group may be faster. Most of that search ran on a quicker network that we taught to copy the potential, which then refined the lowest. All structures are closed shells, so no path by way of radicals, or of the solid's own electrons and holes, was searched.", "structures_and_vibrations": "B3LYP-D4 in PySCF, in a C-PCM continuum of water with SMD's radii (but at least 2 Å for metals), then converged the lowest candidates, followed each saddle downhill to both its ends by relaxations in short steps, and gave the vibrations, by differences of its forces. Its basis is def2-SVP on H to F, and def2-TZVP on heavier atoms without the main groups' f functions, with diffuse functions on N, chalcogens and halogens. Every structure, vibration and energy here is from DFT or beyond. ", "energies": "Final energies are single points by PySCF, in the def2-TZVPD basis with density fitting, in SMD's continuum of water at 25 °C, with SMD18's radii for Br and I and at least 2 Å for each metal. Elements past Kr have def2's scalar-relativistic core potentials, and there is no other relativity, no spin–orbit coupling and no counterpoise correction. The second continuum is C-PCM, with 1.2 times the van der Waals radii (1.32 Å for H, and at least 2.4 Å for metals) and no surface tensions. The values in a vacuum are on the same structures. There most ions with two or more negative charges don't bind their last electrons, which only the basis holds in. CCSD(T) is a composite estimate of its basis limit in a vacuum, with ωB97M-V's solvation energy added: Hartree–Fock in quadruple zeta, MP2's correlation extrapolated from triple and quadruple zeta (both by PySCF), and Psi4's DLPNO-CCSD(T) less its local MP2 in triple zeta, with its normal cut-offs, but for a tight one on pairs and looser ones on triples. The bases are jun-cc-pV(n+d)Z for H, B to F and Al to Cl, cc-pwCVnZ for the d block, and aug-cc-pwCVnZ less its highest diffuse shell for the heavier p block, with core potentials from Cu on. The d block's outer cores and the heavier p block's d shells are correlated, and other cores are frozen. On 14 small reactions of ours, the local approximation was 0.014 eV (0.6% of their mean size) from canonical CCSD(T) on average, and at most 0.04 eV (3%), and bound every complex a little too weakly. ωB97M-V was repeated in def2-QZVPPD, as a check of the basis. Psi4 repeated ωB97M-V as a second code, with PCMSolver's IEF-PCM on the same spheres, in the median of five tilings. It began from PySCF's orbitals in a small basis, and took from PySCF SMD's surface tensions and any core potentials' integrals.", "charges_and_bond_orders": "Charges, Wiberg's bond orders (both in intrinsic atomic orbitals) and frontier levels are ωB97M-V's in SMD. Atoms are numbered by their lines in that point's own structure, and angles are in degrees.", "free_energies": "A free energy adds to each method's energy the zero-point and thermal terms of a rigid rotor and harmonic oscillator, with Grimme's free-rotor entropy for soft modes, at 1 mol/L. Each state is the lowest arrangement that was found for it, with no symmetry number or entropy of conformers, so values are for one bond. Changes of conformer and of hydrogen bonds, the moves of protons away from an intermediate's centre or within the reactants' and products' complexes, and a metal's uptake of water are all taken to be fast.", "barriers_and_rates": "The barrier is the largest rise in free energy along the path, from the separate reactants, their complex, or any intermediate that is reached before that rise's top. B3LYP-D4, with estimated thermal terms, judges which minima off the path are so reached. But where such a minimum seemed deep enough to raise the barrier, and its way in lay within about 30 kJ/mol of that top, ωB97M-V at 25 °C settles it for all methods. Every method's barrier is along the path that is lowest by ωB97M-V, which needn't be its own lowest. Rates are Eyring's, with no tunnelling or recrossing. The continuum is that of pure water at 25 °C at every temperature, which is a rough stand-in for a hot or concentrated bath, and its own entropy is counted in the energy. Bringing molecules together costs a gas's entropy here, so a barrier from the separate reactants probably grows too fast with temperature, by roughly 15 kJ/mol in 100 K, and these rates give no reliable activation energy."}, "known_errors": "These calculations missed their check against measurements, in every method. On 31 measured rates of molecules in water, ωB97M-V's barriers are 13 kJ/mol (17%) off on average, which is over a hundredfold in rate. It orders 49 of 53 clearly different pairs of molecules' rates rightly, but its differences are about as far off as the measured ones are large. Against 19 etch rates of Si, Ge and their compounds, each taken as one site's barrier, it's 27 kJ/mol (30%) off, and orders only 16 of 21 clear pairs rightly, so it doesn't predict selectivities. Its 22 activation energies are 30 kJ/mol (51%) too low on average. No molecule tested an oxidation, fluoride's attack on Si, or any bond of Si or Ge but Si–O, and nothing tested HfO₂, ZrO₂, a low-k film or any III–V compound but AlN. For four reactions of fluoroborates, ωB97M-V's barriers are 16 kJ/mol (17%) off on average. Water's own path also runs in such a bath, so a barrier above water's doesn't mean that this etchant slows the step. In our own tests, three new searches in place of the one, with an earlier and less thorough way of following them up, moved 102 barriers by 4 kJ/mol (6%) on average, 13 of them by over 10, and by at most 26. Converging and vibrating the structures again in a triple-zeta basis on every atom moved 21 smaller cases' barriers by 1.2 kJ/mol (1.4%) on average, and by at most 4. The forces leave out the grid's response. Adding it, on a finer grid, moved 34 structures' free energies by 0.3 kJ/mol on average (0.4% of a typical barrier), and by at most 3.", "separate_reactants": {"about": "The zero of every level is the cluster alone at 1 mol/L, and the etchant together with its waters at 1 mol/L, each in the continuum.", "cluster": {"centre": "B2", "centre's_charge": 1.0, "centre's_neighbours": [{"atoms": "B2–O5", "group": "O(Si), which leaves", "length_ang": 1.451, "bond_order": 0.78, "charge": -0.93, "hydrogen_bonds_accepted": 0}, {"atoms": "B2–O1", "group": "OH", "length_ang": 1.447, "bond_order": 0.81, "charge": -0.83, "hydrogen_bonds_accepted": 0, "angle_from_the_leaving_atom": 111}, {"atoms": "B2–F3", "group": "F", "length_ang": 1.44, "bond_order": 0.68, "charge": -0.55, "hydrogen_bonds_accepted": 0, "angle_from_the_leaving_atom": 109}, {"atoms": "B2–F4", "group": "F", "length_ang": 1.446, "bond_order": 0.67, "charge": -0.55, "hydrogen_bonds_accepted": 0, "angle_from_the_leaving_atom": 110}], "highest_filled_eV": -10.496, "lowest_empty_eV": 0.838}, "etchant_with_its_waters": {"molecules": "H₃PO₄ + 4 H₂O", "highest_filled_eV": -11.133}}, "mechanism": "dissociative: the bond breaks before the new group binds", "lowest_path_found": [{"point": "the reactants' complex", "molecules": "BSiH₅O₂F₂ + H₂PO₄⁻ + 4 H₂O", "free_energy_at_25_C_kJ_per_mol": {"ωB97M-V": 6.9, "PBE0-D3(BJ)": -1.2, "r²SCAN-D4": -4.6, "LC-ωPBE-D3(BJ)": 5.8, "ωB97M-V in C-PCM": 5.6}, "energy_without_thermal_terms_by_ωB97M-V_kJ_per_mol": -56.9, "centre": "B2", "centre's_charge": 1.01, "centre's_neighbours": [{"atoms": "B2–O5", "group": "O(Si), which leaves", "length_ang": 1.446, "bond_order": 0.78, "charge": -0.9, "hydrogen_bonds_accepted": 1}, {"atoms": "B2–O1", "group": "OH₂", "length_ang": 1.499, "bond_order": 0.67, "charge": -0.63, "hydrogen_bonds_accepted": 0, "angle_from_the_leaving_atom": 110}, {"atoms": "B2–F3", "group": "F", "length_ang": 1.421, "bond_order": 0.71, "charge": -0.49, "hydrogen_bonds_accepted": 1, "angle_from_the_leaving_atom": 111}, {"atoms": "B2–F4", "group": "F", "length_ang": 1.405, "bond_order": 0.74, "charge": -0.5, "hydrogen_bonds_accepted": 0, "angle_from_the_leaving_atom": 112}]}, {"point": "saddle 1", "what": "Between the two ends of its descents, B2–O5 breaks and H20 moves from O7 to O5.", "unstable_mode_per_cm": "121i", "that_mode_mostly_changes": ["B2–O5"], "free_energy_at_25_C_kJ_per_mol": {"ωB97M-V": 69.3, "PBE0-D3(BJ)": 66.9, "r²SCAN-D4": 59.9, "LC-ωPBE-D3(BJ)": 77.9, "ωB97M-V in C-PCM": 72.3}, "energy_without_thermal_terms_by_ωB97M-V_kJ_per_mol": 6.0, "centre": "B2", "centre's_charge": 1.06, "centre's_neighbours": [{"atoms": "B2–O5", "group": "OH(Si), which leaves", "length_ang": 2.063, "bond_order": 0.24, "charge": -0.83, "hydrogen_bonds_accepted": 1}, {"atoms": "B2–O1", "group": "OH", "length_ang": 1.351, "bond_order": 1.04, "charge": -0.78, "hydrogen_bonds_accepted": 0, "angle_from_the_leaving_atom": 102}, {"atoms": "B2–F3", "group": "F", "length_ang": 1.364, "bond_order": 0.8, "charge": -0.46, "hydrogen_bonds_accepted": 0, "angle_from_the_leaving_atom": 97}, {"atoms": "B2–F4", "group": "F", "length_ang": 1.362, "bond_order": 0.81, "charge": -0.47, "hydrogen_bonds_accepted": 0, "angle_from_the_leaving_atom": 95}], "other_changing_bonds": [{"atoms": "O5–H20", "length_ang": 1.032, "bond_order": 0.64}, {"atoms": "O7–H20", "length_ang": 1.527, "bond_order": 0.19}]}, {"point": "intermediate 1", "what": "an intermediate with the bond broken and nothing in its place", "molecules": "H₂PO₄⁻ + BHOF₂ + SiH₄O + 4 H₂O", "free_energy_at_25_C_kJ_per_mol": {"ωB97M-V": 59.2, "PBE0-D3(BJ)": 51.8, "r²SCAN-D4": 47.7, "LC-ωPBE-D3(BJ)": 65.7, "ωB97M-V in C-PCM": 53.0}, "energy_without_thermal_terms_by_ωB97M-V_kJ_per_mol": 4.0, "centre": "B2", "centre's_charge": 1.11, "centre's_neighbours": [{"atoms": "B2–O5", "group": "OH(Si), which leaves", "length_ang": 2.629, "bond_order": 0.07, "charge": -0.88, "hydrogen_bonds_accepted": 1}, {"atoms": "B2–O1", "group": "OH", "length_ang": 1.333, "bond_order": 1.08, "charge": -0.75, "hydrogen_bonds_accepted": 1, "angle_from_the_leaving_atom": 96}, {"atoms": "B2–F3", "group": "F", "length_ang": 1.346, "bond_order": 0.84, "charge": -0.45, "hydrogen_bonds_accepted": 0, "angle_from_the_leaving_atom": 87}, {"atoms": "B2–F4", "group": "F", "length_ang": 1.344, "bond_order": 0.84, "charge": -0.45, "hydrogen_bonds_accepted": 0, "angle_from_the_leaving_atom": 94}]}, {"point": "held point 1", "what": "No lower saddle was found for this part, in which B2–O7 forms. In its place this is the structure relaxed with B2–O7 held apart, from which DFT falls to the bonded side when it's let go.", "force_left_on_that_bond_eV_per_ang": 0.04, "free_energy_at_25_C_kJ_per_mol": {"ωB97M-V": 55.4, "PBE0-D3(BJ)": 46.8, "r²SCAN-D4": 45.3, "LC-ωPBE-D3(BJ)": 59.7, "ωB97M-V in C-PCM": 51.5}, "energy_without_thermal_terms_by_ωB97M-V_kJ_per_mol": 3.5, "note": "By ωB97M-V, with the thermal terms, it lies under a neighbouring minimum, and so is no barrier from that side.", "centre": "B2", "centre's_charge": 1.12, "centre's_neighbours": [{"atoms": "B2–O5", "group": "OH(Si), which leaves", "length_ang": 4.428, "bond_order": 0, "charge": -0.91, "hydrogen_bonds_accepted": 1}, {"atoms": "B2–O1", "group": "OH", "length_ang": 1.325, "bond_order": 1.12, "charge": -0.77, "hydrogen_bonds_accepted": 0, "angle_from_the_leaving_atom": 74}, {"atoms": "B2–F3", "group": "F", "length_ang": 1.346, "bond_order": 0.84, "charge": -0.44, "hydrogen_bonds_accepted": 0, "angle_from_the_leaving_atom": 54}, {"atoms": "B2–F4", "group": "F", "length_ang": 1.345, "bond_order": 0.85, "charge": -0.45, "hydrogen_bonds_accepted": 0, "angle_from_the_leaving_atom": 157}, {"atoms": "B2–O7", "group": "OH₂", "length_ang": 3.099, "bond_order": 0.03, "charge": -0.78, "hydrogen_bonds_accepted": 1, "angle_from_the_leaving_atom": 107}]}, {"point": "the products' complex", "molecules": "BH₃O₂F₂ + H₂PO₄⁻ + SiH₄O + 3 H₂O", "free_energy_at_25_C_kJ_per_mol": {"ωB97M-V": 13.6, "PBE0-D3(BJ)": 5.0, "r²SCAN-D4": 2.6, "LC-ωPBE-D3(BJ)": 13.7, "ωB97M-V in C-PCM": 13.8}, "energy_without_thermal_terms_by_ωB97M-V_kJ_per_mol": -48.6, "centre": "B2", "centre's_charge": 1.04, "centre's_neighbours": [{"atoms": "B2–O5", "group": "OH(Si), which leaves", "length_ang": 6.934, "bond_order": 0, "charge": -0.95, "hydrogen_bonds_accepted": 0}, {"atoms": "B2–O1", "group": "OH₂", "length_ang": 1.498, "bond_order": 0.66, "charge": -0.63, "hydrogen_bonds_accepted": 0}, {"atoms": "B2–F3", "group": "F", "length_ang": 1.409, "bond_order": 0.74, "charge": -0.51, "hydrogen_bonds_accepted": 0}, {"atoms": "B2–F4", "group": "F", "length_ang": 1.434, "bond_order": 0.69, "charge": -0.5, "hydrogen_bonds_accepted": 1}, {"atoms": "B2–O15", "group": "OH", "length_ang": 1.434, "bond_order": 0.83, "charge": -0.76, "hydrogen_bonds_accepted": 1}], "imaginary_modes_counted_as_real_per_cm": ["12i"]}], "barrier": {"at_25_C_kJ_per_mol": {"ωB97M-V": 69.3, "PBE0-D3(BJ)": 68.1, "r²SCAN-D4": 64.5, "LC-ωPBE-D3(BJ)": 77.9, "ωB97M-V in C-PCM": 72.3}, "range_over_the_methods_kJ_per_mol": 13.4, "that_range_as_percent_of_ωB97M-V's_barrier": 19, "by_ωB97M-V_it_runs": "from the separate reactants to saddle 1", "its_parts_by_ωB97M-V_kJ_per_mol": {"energy_in_a_vacuum": -97.7, "the_continuum": 103.7, "zero_point_energy": 8.6, "thermal_enthalpy": -0.3, "minus_T_times_entropy": 55.0}, "the_same_rise_by_the_structures'_B3LYP-D4_kJ_per_mol": 60.4, "the_same_rise_in_repeats_kJ_per_mol": {"ωB97M-V/def2-QZVPPD": 69.9, "ωB97M-V by Psi4": 69.5}}, "rates": [{"celsius": 25, "barrier_by_ωB97M-V_kJ_per_mol": 69.3, "log10_of_the_rate_per_second_with_1_mol_per_L_of_etchant": {"ωB97M-V": 0.7, "PBE0-D3(BJ)": 0.9, "r²SCAN-D4": 1.5, "LC-ωPBE-D3(BJ)": -0.9, "ωB97M-V in C-PCM": 0.1}, "log10_of_the_dilute_rate_constant_from_the_separate_reactants_by_ωB97M-V_L_per_mol_s": 0.7}, {"celsius": 80, "barrier_by_ωB97M-V_kJ_per_mol": 79.9, "log10_of_the_rate_per_second_with_1_mol_per_L_of_etchant": {"ωB97M-V": 1.1, "PBE0-D3(BJ)": 1.4, "r²SCAN-D4": 2.4, "LC-ωPBE-D3(BJ)": -0.2, "ωB97M-V in C-PCM": 0.6}}, {"celsius": 160, "barrier_by_ωB97M-V_kJ_per_mol": 95.2, "log10_of_the_rate_per_second_with_1_mol_per_L_of_etchant": {"ωB97M-V": 1.5, "PBE0-D3(BJ)": 1.8, "r²SCAN-D4": 2.6, "LC-ωPBE-D3(BJ)": 0.4, "ωB97M-V in C-PCM": 1.1}}], "net_reaction": {"about": "That bond's reaction with the neutral reagent, between separate molecules in the continuum with no explicit water, each at 1 mol/L but for water, which is pure. Against eight measured equilibria, ωB97M-V's net reactions are 28 kJ/mol (109%) too favourable for the four in which HF replaces a borate's OH, and 6 (47%) off on average for the rest.", "smiles": "O + O[B-](F)(F)O[SiH3] >> O[B-](O)(F)F + O[SiH3]", "free_energy_at_25_C_kJ_per_mol": {"ωB97M-V": 5.6, "PBE0-D3(BJ)": 4.5, "r²SCAN-D4": 6.3, "LC-ωPBE-D3(BJ)": 4.6, "CCSD(T)": 6.3, "ωB97M-V in C-PCM": 9.2}, "energy_without_thermal_terms_by_ωB97M-V_kJ_per_mol": 18.6}, "other_saddles_or_held_points": {"about": "These are the structures' own B3LYP-D4 energies, with no thermal terms, above the reactants' complex. None is on the paths above.", "list": [{"between": ["intermediate 1", "an intermediate with the bond broken and nothing in its place"], "is_a_saddle": true, "energy_kJ_per_mol": 80.0, "changing_bonds_ang": ["O–H 1.40", "O–H 1.19", "O–H 1.23", "O–H 1.07"]}, {"between": ["the reactants' complex", "an intermediate with the bond broken and nothing in its place"], "is_a_saddle": true, "energy_kJ_per_mol": 85.2, "changing_bonds_ang": ["O–H 1.44", "O–H 1.24", "O–H 1.18", "O–H 1.06"]}]}, "starts_in_the_search": 9951, "series": ["B⁻–OSiH₃, with OH or F on the centre, in which what changes is the number of F groups on the centre", "[B(OH)F₂–OSiH₃]⁻ with each etchant"], "structures_ang": {"the separate cluster": ["O 1.207 1.140 -0.076", "B 0.463 0.500 0.987", "F 0.116 1.437 2.025", "F 1.267 -0.514 1.631", "O -0.758 -0.089 0.471", "Si -1.013 -0.805 -0.977", "H 2.064 1.460 0.237", "H 0.062 -1.778 -1.314", "H -1.102 0.183 -2.085", "H -2.305 -1.533 -0.898"], "the reactants' complex": ["O 0.308 0.707 -1.740", "B -0.678 -0.394 -1.990", "F 0.037 -1.489 -2.546", "F -1.596 0.088 -2.939", "O -1.324 -0.781 -0.756", "Si -2.203 -2.151 -0.453", "O 0.983 -2.860 2.031", "O 1.205 2.087 2.284", "P 0.908 0.749 1.679", "O -0.664 0.673 1.395", "O 1.215 -0.347 2.786", "O 1.636 0.393 0.389", "O -0.679 3.037 -1.464", "O 0.541 4.150 0.665", "O 1.922 -2.213 -0.426", "H -0.121 1.643 -1.644", "H -1.325 -3.345 -0.404", "H -2.846 -1.955 0.865", "H -3.235 -2.350 -1.500", "H 1.241 -2.778 1.076", "H 0.076 -3.200 2.031", "H -0.917 0.118 0.607", "H 1.364 4.590 0.402", "H 1.087 -1.307 2.501", "H -0.239 3.457 -0.673", "H 0.892 0.575 -0.894", "H -1.622 2.991 -1.239", "H 0.821 3.416 1.275", "H 1.894 -1.270 -0.133", "H 1.319 -2.234 -1.188"], "saddle 1": ["O 0.677 -1.376 -2.271", "B -0.458 -0.652 -2.390", "F -0.727 -0.097 -3.606", "F -1.556 -0.907 -1.627", "O 0.029 1.102 -1.419", "Si 0.424 2.457 -2.321", "O -1.485 1.530 0.597", "O 2.120 0.221 0.188", "P 1.851 -1.088 1.078", "O 3.143 -1.437 1.734", "O 0.831 -0.604 2.222", "O 1.165 -2.128 0.215", "O -1.779 -0.952 1.787", "O 0.472 2.198 2.440", "O -1.229 -3.297 0.608", "H 0.850 -1.715 -1.347", "H 1.487 2.048 -3.263", "H -0.759 2.961 -3.055", "H 0.921 3.508 -1.402", "H -0.614 1.253 -0.626", "H -0.840 1.897 1.250", "H 1.368 0.489 -0.393", "H -1.755 -1.848 1.353", "H -0.145 -0.747 2.042", "H -1.714 0.647 0.967", "H -2.295 -1.054 2.601", "H 0.752 1.258 2.447", "H 1.207 2.670 2.020", "H -1.619 -3.411 -0.271", "H -0.323 -2.926 0.443"], "intermediate 1": ["O -1.771 -0.967 -1.639", "B -2.622 -0.559 -0.699", "F -2.823 0.735 -0.387", "F -3.459 -1.434 -0.115", "O -0.901 -0.617 1.287", "Si -1.419 0.222 2.619", "O -0.118 -3.258 1.309", "O 2.663 1.104 -1.851", "P 1.423 0.223 -1.404", "O 1.221 0.314 0.099", "O 1.976 -1.214 -1.798", "O 0.193 0.568 -2.215", "O 2.518 3.602 -1.053", "O 1.291 2.775 1.228", "O 0.142 -3.056 -1.420", "H -1.050 -0.296 -1.912", "H -2.741 -0.335 2.987", "H -0.478 0.051 3.756", "H -1.542 1.670 2.321", "H 0.096 -3.235 -0.448", "H -0.860 -3.824 1.568", "H -0.088 -0.264 0.801", "H 1.224 1.858 0.855", "H -0.461 -2.336 1.383", "H 2.029 3.452 -0.202", "H 2.603 2.077 -1.585", "H 0.374 3.064 1.349", "H 1.920 4.129 -1.605", "H 1.302 -1.956 -1.650", "H -0.643 -2.492 -1.578"], "held point 1": ["O -2.201 -0.231 -1.139", "B -2.829 -0.221 0.028", "F -2.294 0.250 1.169", "F -4.092 -0.669 0.130", "O 0.490 2.691 0.369", "Si -0.011 2.742 1.943", "O -1.658 -3.033 0.597", "O 2.680 0.505 -1.845", "P 1.463 -0.325 -1.251", "O 1.285 -1.544 -2.105", "O 1.982 -0.690 0.210", "O 0.235 0.569 -1.120", "O 3.052 2.801 -0.581", "O -0.847 -3.167 -1.989", "O 0.180 -1.540 1.894", "H -1.232 0.076 -1.127", "H 0.778 3.808 2.604", "H -1.454 3.075 2.044", "H 0.230 1.446 2.628", "H -1.710 -3.942 0.929", "H -1.378 -3.115 -0.353", "H 0.328 1.865 -0.186", "H -0.073 -2.543 -2.044", "H 1.266 -1.019 0.845", "H 2.853 1.386 -1.388", "H 2.153 2.901 -0.182", "H -1.534 -2.758 -2.536", "H 3.148 3.551 -1.188", "H -0.498 -2.100 1.429", "H -0.312 -0.768 2.215"], "the products' complex": ["O -0.394 -1.780 -0.969", "B 0.820 -2.622 -1.217", "F 0.435 -3.694 -2.045", "F 1.787 -1.853 -1.945", "O -1.981 1.802 3.329", "Si -2.692 2.291 1.925", "O -0.306 1.697 -1.300", "O -0.263 0.003 0.806", "P 0.797 0.031 1.899", "O 1.261 -1.464 2.194", "O 0.398 0.650 3.204", "O 2.079 0.804 1.360", "O -1.257 -0.293 -2.884", "O 2.333 0.803 -1.256", "O 1.313 -3.035 0.065", "H -0.311 -1.073 -0.207", "H -3.826 3.165 2.313", "H -1.752 3.061 1.070", "H -3.222 1.152 1.132", "H -0.970 0.550 -2.450", "H -0.671 2.577 -1.123", "H -0.360 1.197 -0.444", "H 1.475 1.245 -1.444", "H -1.088 1.353 3.280", "H -0.737 -1.275 -1.789", "H -0.732 -0.357 -3.697", "H 2.214 0.763 0.359", "H 2.196 -0.121 -1.543", "H 1.311 -2.053 1.382", "H 2.144 -3.527 -0.003"]}, "run_times": ["search by a learned potential (OrbMol-v2) plus a model of solvation (30 atoms): 826 s on 32 vCPUs (AMD EPYC).", "convergence of saddles, with the descents to their ends, by B3LYP-D4 in C-PCM water, in PySCF, 5 runs (30 atoms): 722 to 1,019 s each on 16 vCPUs (AMD EPYC).", "relaxation of the lowest candidates by B3LYP-D4 in C-PCM water, in PySCF, 3 runs (30 atoms): 548 to 741 s each on 16 vCPUs (AMD EPYC, Intel Xeon).", "vibrations by B3LYP-D4 in C-PCM water, in PySCF, 5 runs (30 atoms): 666 to 1,312 s each on 32 vCPUs (AMD EPYC, Intel Xeon).", "def2-TZVPD single points in PySCF, in four functionals in SMD water, and in ωB97M-V also in C-PCM and a vacuum, 9 runs (30 atoms): 686 to 1,106 s each on 8 vCPUs (AMD EPYC, Intel Xeon).", "search by a learned potential (OrbMol-v2) plus a model of solvation, 4 runs (3 to 10 atoms): 10 to 236 s each on 4 vCPUs (AMD EPYC, Intel Xeon).", "relaxation of the lowest candidates by B3LYP-D4 in C-PCM water, in PySCF, 4 runs (3 to 10 atoms): 17 to 206 s each on 4 vCPUs (AMD EPYC, Intel Xeon).", "vibrations by B3LYP-D4 in C-PCM water, in PySCF, 4 runs (3 to 10 atoms): 7 to 122 s each on 4 vCPUs (AMD EPYC, Intel Xeon).", "search by a learned potential (OrbMol-v2) plus a model of solvation (20 atoms): 636 s on 16 vCPUs (Intel Xeon).", "relaxation of the lowest candidates by B3LYP-D4 in C-PCM water, in PySCF (20 atoms): 182 s on 8 vCPUs (AMD EPYC).", "vibrations by B3LYP-D4 in C-PCM water, in PySCF (20 atoms): 343 s on 16 vCPUs (AMD EPYC).", "ωB97M-V/def2-QZVPPD single point in SMD water, in PySCF, 5 runs (30 atoms): 271 to 571 s each on 32 vCPUs (AMD EPYC).", "def2-TZVPD single points in PySCF, in four functionals in SMD water, and in ωB97M-V also in C-PCM and a vacuum, 5 runs (3 to 20 atoms): 18 to 464 s each on 4 vCPUs (AMD EPYC, Intel Xeon).", "ωB97M-V/def2-QZVPPD single point in SMD water, in PySCF (10 atoms): 85 s on 4 vCPUs (AMD EPYC).", "ωB97M-V/def2-QZVPPD single point in SMD water, in PySCF (20 atoms): 187 s on 8 vCPUs (AMD EPYC)."]}